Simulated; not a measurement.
{"formula": "CuCrSnS4", "space_group": "Imma", "property": "magnetic ordering temperature, exchange couplings and magnons", "method": {"name": "r²SCAN fit to collinear orders' energies, with a classical Monte Carlo", "program": "The DFT code and UppASD 6.0.2", "known_error": "On insulators in our tests, it came within a quarter of the measured ordering temperature for 8 of 17, and was mostly too high."}, "notes": ["The couplings are from the energies of collinear orders, with the relaxed crystal held. 14 runs were made, in cells of up to 28 atoms. The k-meshes have 32 to 64 points.", "The magnons are from linear spin-wave theory without anisotropy.", "The Curie–Weiss temperature is much rougher than an ordering temperature, and can have the wrong sign where couplings compete.", "A coupling's neighbours are the number of such pairs that an atom of its first site has, on average.", "With the same couplings, quantum spins S would have mean-field and Curie–Weiss temperatures (S + 1)/S times as large as these classical ones.", "For Cr, Mn, Fe and Ni, r²SCAN's couplings are about 1.2 to 2.2 times too strong (judging by Alaei et al., arXiv:2504.15764). Classical spins order too low, which partly hides that in the temperature.", "The values leave out spin–orbit coupling.", "The remaining notes are on the crystal's structure and ground state.", "r²SCAN can choose the wrong magnetic order, or give one to a crystal that really has none."], "caution": "Some of these results are doubtful; see the notes after them.", "structure": {"cell": {"a": 7.147, "b": 7.283, "c": 10.155}, "sites": [["Cu", "4e", 0, 0.25, 0.6331], ["Cr", "4c", 0.25, 0.25, 0.25], ["Sn", "4a", 0, 0, 0], ["S", "8h", 0, 0.0213, 0.25], ["S", "8i", 0.2487, 0.25, 0.4891]], "relaxed_in": "r²SCAN", "starting_structure": "a calculated one from the Materials Project"}, "values": {"neel_temperature_K": 91, "mean_field_temperature_K": 133, "curie_weiss_temperature_K": -10, "model_keeps_the_order": true, "magnon_bandwidth_meV": 38, "fastest_magnon_speed_km_per_s": 9.5, "slowest_magnon_speed_km_per_s": 5.4, "mean_spins_with_what_they_induce_μB": {"Cr": 3.0}, "chief_couplings": [{"pair": "Cr–Cr", "distance_Å": 3.57, "neighbours": 2, "spins": "parallel", "J_meV": 9.4}, {"pair": "Cr–Cr", "distance_Å": 6.25, "neighbours": 4, "spins": "opposed", "J_meV": -3.3}, {"pair": "Cr–Cr", "distance_Å": 7.15, "neighbours": 2, "spins": "parallel", "J_meV": -1.5}, {"pair": "Cr–Cr", "distance_Å": 7.2, "neighbours": 4, "spins": "opposed", "J_meV": -1.3}]}, "ground_state": {"method": "r²SCAN", "program": "dft", "energy_above_hull_meV_per_atom": 0, "magnetic_order": "antiferromagnetic"}, "notes_on_the_results": {"notes": ["They are fitted to E = −Σ J e·e over pairs of unit vectors, so a positive J favours parallel spins. There are 6 couplings, out to 7.3 Å, which take in those of longer bonds. Of the couplings, 2 are too small to tell from none, and taken as none. The fit misses the energies by 0.59 meV per spin, where those energies span 33 meV per spin. So large a misfit could hide weak couplings that matter, so the results are rough.", "All of one atom's couplings add up to: Cr +34.4 meV. In such a sum each counts as positive where it favours this order. In the model, parallel spins lie 19 meV per spin above this order, with the structure held.", "In the model this order is stable against every small turn, so no spiral, canting or other order lies lower.", "The remaining notes are on the crystal's structure and ground state.", "Without a U, the gap in r²SCAN of a compound with moments on an open d shell can be several times too narrow."]}, "run_times": {"this_property": ["r²SCAN single point, 12 runs (28 atoms, spin-polarised): from 15 s to 46 s (both of those: 32 k-points) on 16 vCPUs, summing to 5.5 min.", "r²SCAN single point, 2 runs (14 atoms, 4×4×4 k-mesh, spin-polarised): 20 s each on 4 vCPUs (AMD EPYC).", "UppASD, classical Heisenberg Monte Carlo temperature scan with the model's ground state and spin waves (4 spins and 24 couplings per cell, supercells of some thousands of spins): 26 s on 16 vCPUs (AMD EPYC).", "Together these used 97 vCPU-minutes."]}}